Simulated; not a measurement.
{"material": "P6₃/mcm Y₅Ge₃(0001) on I4/mmm Pa(110)", "family": "joints between two conductors", "design": {"substrate": "Pa", "film": "Y5Ge3", "fit": 1}, "method": "One abrupt interface between two stoichiometric slabs in vacuum, at 0 K, with the film strained to the substrate. Indices are on the axes of each space group's standard setting. Each crystal was relaxed beforehand in r²SCAN+rVV10 in VASP. The learned potential PET-MAD ranked its faces and endings, and with D3 chose the arrangement, and but for magnetic metals and some other magnets set the film's thinning and inner displacements and each slab's far face, which DFT holds as they are. r²SCAN+rVV10 in our DFT code (PAW, 480 eV, dipole correction) relaxed up to 6 Å on each side of the interface, and the same atoms of each slab alone, for up to three pairs of endings. The values are those of the pair with the highest work of separation less the cost of its two cuts, which is the potential's less what the bare slabs gain in DFT.", "check_against_measurements": {"summary": "The works were compared with published values for 30 pairs. The 6 pairs of solid elements, whose values rest on estimated surface energies, were 0.27 J/m² off (root mean square), but the 24 of a metal on a carbide, nitride or boride, mostly measured as liquid drops and then raised by 28% (the median by which the solid metals' calculated surface energies exceed their liquids' measured surface tensions), were 1.3 J/m² too high on average, and their differences hardly beat predicting none (1.15 against 1.26 J/m²). The work functions of 41 faces, nearly all of elements, were 0.31 eV off, and 0.11 eV too low on average. Works between other compounds, and the distance, are unchecked. About a fifth of the library was added after this comparison: most of its magnets, ordered alloys and semimetals, every crystal of over 24 atoms, and those with Pr, Nd or a noble gas.", "properties": {"work of separation": {"bar": "missed, with an error in a change of 1.18 J/m², against a bar of 0.45 and 1.44 for predicting no change", "least_change_taken_as_resolved": "1.45 J/m²"}, "contact potential": {"bar": "missed, with an error in a change of 0.41 eV, against a bar of 0.30 and 0.82 for predicting no change", "least_change_taken_as_resolved": "0.45 eV"}}}, "warnings": ["Nothing tests how far the two crystals would react in time, or whether this interface could be grown. Other faces, endings or oxygen contents can give very different values."], "substrate": {"formula": "Pa", "space_group": "I4/mmm", "lattice_lengths_A": [3.911, 3.911, 3.18], "face": "(110)", "cells_in_the_ending": 1, "outer_planes_before_relaxing": "Pa, Pa at 2.8 Å", "bare_work_function_eV": 3.66}, "film": {"formula": "Y5Ge3", "space_group": "P6_3/mcm", "lattice_lengths_A": [8.473, 8.473, 6.415], "face": "(0001)", "cells_in_the_ending": 1, "outer_planes_before_relaxing": "Y₃Ge₃, Y₂ at 1.6 Å", "on_the_relaxed_bare_face": "each element's outermost atom lies at a depth of 0.0 Å for Y and 0.1 Å for Ge", "note": "The lattice lengths are the unstrained crystal's, and the bare levels the strained film's.", "bare_work_function_eV": 3.68}, "fit": "1 cell of Y₅Ge₃(0001) on 7 of Pa(110), with [2-1-10] along [1-1-5], in 61.6 Å² and 67 atoms; the film is strained by −0.3% and −0.7% in the plane and +0.5% along its normal", "values": {"work_of_separation_J_per_m2": 2.38, "shortest_distance_across_A": 3.02, "contact_potential_eV": 0.01}, "standard_errors": {}, "definitions": {"work_of_separation_J_per_m2": "The energy to part the interface into two relaxed slabs, with the film still strained.", "shortest_distance_across_A": "The shortest distance between an atom of the substrate and one of the film.", "contact_potential_eV": "The film's work function less the substrate's, on the bare faces that join."}, "search": ["the learned potential PET-MAD, with D3's dispersion, relaxed 30 placings of 3 pairs of endings, and has a work of separation of 2.60 J/m² for this one", "Y₅Ge₃ ends, before relaxing and in one cell of its face, in Y₃Ge₃, Y₂ at 1.6 Å"], "other_endings": ["in the same DFT with Y₅Ge₃ ending in Y₂, Y₃Ge₃ at 1.6 Å, which ranks 0.36 J/m² behind: contact potential −1.21 eV and work of separation 2.00 J/m², with a bare work function of 2.45 eV for Y₅Ge₃ and Y–Pa nearest across (its joined cell's furthest atom, of Pa, moved 0.58 Å)", "in the same DFT with Y₅Ge₃ ending in Y, Y₃Ge₃ at 1.6 Å (the cut goes through a plane of Y₂, and leaves it partly filled, with Y), which ranks 0.42 J/m² behind: contact potential −1.25 eV and work of separation 2.00 J/m², with a bare work function of 2.41 eV for Y₅Ge₃ and Ge–Pa nearest across (its joined cell's furthest atom, of Pa, moved 1.74 Å; less sure, for a rearranged joined cell)"], "bonding": "shortest distance across 3.02 Å (Ge–Pa, the film's atom first); contacts within 1.17 times their covalent radii and 0.7 Å of both atoms' shortest: Ge–Pa 16.2 per nm² at 3.02–3.62 Å, Y–Pa 14.6 per nm² at 3.31–3.64 Å", "structure": {"cell_A": [[-7.951, 2.766, 0.0], [-6.361, -5.531, 0.0], [0.0, 0.0, 38.4]], "symbols": "Pa Pa Pa Pa Pa Pa Pa Pa Pa Pa Pa Pa Pa Pa Pa Pa Pa Pa Pa Pa Pa Pa Pa Pa Pa Pa Pa Pa Pa Pa Pa Pa Pa Pa Pa Y Y Y Y Y Ge Ge Ge Y Y Y Y Y Ge Ge Ge Y Y Y Y Y Ge Ge Ge Y Y Y Y Y Ge Ge Ge", "substrate_atoms": 35, "positions_from_the_learned_potential_A": [[-9.54, -0.0, 6.73], [-7.95, -0.01, 9.49], [-9.54, -0.0, 12.26], [-7.62, -0.03, 15.22], [-10.9, -2.55, 17.68], [-7.95, 2.76, 6.73], [-12.72, -2.77, 9.49], [-0.0, -0.0, 12.26], [-12.2, -2.82, 14.98], [-9.33, 0.18, 18.52], [-6.36, -0.0, 6.73], [-4.77, -0.01, 9.49], [-6.36, -0.0, 12.26], [-4.31, -0.1, 15.06], [-7.46, -2.7, 18.23], [-11.13, -2.77, 6.73], [-9.54, -2.77, 9.49], [-11.13, -2.77, 12.26], [-8.94, -2.79, 14.99], [-6.37, -0.04, 17.7], [-3.18, -0.0, 6.73], [-1.59, -0.01, 9.49], [-3.18, -0.0, 12.26], [-1.16, 0.03, 14.87], [-4.52, -2.87, 17.83], [-7.95, -2.77, 6.73], [-6.36, -2.77, 9.49], [-7.95, -2.77, 12.26], [-5.9, -2.74, 14.99], [-3.09, 0.19, 17.62], [-4.77, -2.77, 6.73], [-11.13, -0.01, 9.49], [-4.77, -2.77, 12.26], [-10.53, 0.02, 15.04], [-6.44, -5.45, 17.55], [-9.45, 0.41, 31.67], [-6.27, -3.28, 31.67], [-2.75, 0.66, 29.95], [-6.22, -0.01, 29.95], [-11.43, -2.19, 29.95], [-7.91, 2.45, 30.29], [-8.45, -1.96, 30.29], [-4.03, -2.05, 30.29], [-6.27, -3.28, 28.49], [-9.45, 0.4, 28.49], [-6.6, 2.0, 26.76], [-9.5, -2.86, 26.76], [-4.3, -0.68, 26.76], [-1.54, 0.24, 26.88], [-7.19, -0.85, 26.88], [-11.67, -0.93, 26.89], [-9.45, 0.41, 25.23], [-6.27, -3.28, 25.23], [-2.76, 0.66, 23.71], [-6.24, -0.04, 23.6], [-11.43, -2.17, 23.63], [-7.8, 2.43, 23.67], [-8.52, -2.03, 23.63], [-4.06, -1.94, 23.63], [-6.24, -3.39, 21.85], [-9.45, 0.53, 22.02], [-6.57, 1.99, 20.55], [-9.49, -2.93, 20.75], [-4.33, -0.77, 20.59], [-1.51, 0.18, 20.28], [-7.24, -0.84, 20.66], [-11.52, -0.96, 20.54]], "relaxed_positions_A": [[-9.54, -0.0, 6.73], [-7.95, -0.01, 9.49], [-9.54, 0.0, 12.26], [-7.95, -0.06, 15.07], [-11.17, -2.78, 17.74], [-7.95, 2.76, 6.73], [-12.72, -2.77, 9.49], [0.0, 0.0, 12.26], [-12.7, -2.81, 14.99], [-9.57, 0.04, 18.27], [-6.36, -0.0, 6.73], [-4.77, -0.01, 9.49], [-6.36, 0.0, 12.26], [-4.75, -0.05, 14.99], [-7.89, -2.79, 17.87], [-11.13, -2.77, 6.73], [-9.54, -2.77, 9.49], [-11.13, -2.77, 12.26], [-9.53, -2.77, 15.05], [-6.41, 0.0, 17.69], [-3.18, -0.0, 6.73], [-1.59, -0.01, 9.49], [-3.18, 0.0, 12.26], [-1.58, -0.05, 14.94], [-4.83, -2.83, 17.75], [-7.95, -2.77, 6.73], [-6.36, -2.77, 9.49], [-7.95, -2.77, 12.26], [-6.36, -2.8, 15.04], [-3.19, 0.01, 17.61], [-4.77, -2.77, 6.73], [-11.13, -0.01, 9.49], [-4.77, -2.77, 12.26], [-11.1, -0.04, 15.07], [-6.44, -5.51, 17.6], [-9.61, 0.2, 31.6], [-6.43, -3.49, 31.6], [-2.91, 0.45, 29.89], [-6.38, -0.22, 29.89], [-11.59, -2.4, 29.89], [-8.07, 2.24, 30.23], [-8.61, -2.16, 30.23], [-4.19, -2.26, 30.23], [-6.43, -3.49, 28.42], [-9.61, 0.2, 28.43], [-6.76, 1.79, 26.7], [-9.66, -3.07, 26.7], [-4.45, -0.88, 26.69], [-1.7, 0.03, 26.82], [-7.35, -1.06, 26.82], [-11.83, -1.13, 26.82], [-9.61, 0.2, 25.17], [-6.43, -3.49, 25.17], [-2.9, 0.45, 23.64], [-6.4, -0.25, 23.57], [-11.59, -2.36, 23.61], [-7.97, 2.22, 23.58], [-8.68, -2.24, 23.56], [-4.22, -2.14, 23.55], [-6.4, -3.53, 21.74], [-9.61, 0.27, 21.9], [-6.74, 1.79, 20.57], [-9.65, -3.09, 20.66], [-4.46, -0.9, 20.55], [-1.67, 0.01, 20.23], [-7.4, -1.05, 20.41], [-11.73, -1.13, 20.37]], "largest_force_eV_per_A": 0.068}, "run_times": ["structure search with the learned potential PET-MAD and D3 (67 atoms): 230 s on 16 vCPUs (AMD EPYC).", "r²SCAN+rVV10 relaxation of a slab in our DFT code, 9 runs (35 to 67 atoms): 830 to 3,308 s each on 16 vCPUs (AMD EPYC, Intel Xeon).", "r²SCAN+rVV10 single point of a slab in our DFT code, 4 runs (35 to 67 atoms): 275 to 1,114 s each on 16 vCPUs (AMD EPYC, Intel Xeon).", "r²SCAN+rVV10 relaxation of a slab in our DFT code, 3 runs (32 atoms): 32 to 67 s each on 16 vCPUs (AMD EPYC, Intel Xeon).", "r²SCAN+rVV10 single point of a slab in our DFT code, 3 runs (32 atoms): 79 to 103 s each on 16 vCPUs (Intel Xeon)."]}